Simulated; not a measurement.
{"formula": "CdSnSbP", "space_group": "Cc", "property": "band gap under pressure", "method": {"name": "r²SCAN+rVV10, from cells of slightly less and more volume with the shape and atoms relaxed, at 0 K", "program": "dft", "known_error": "In our tests of r²SCAN on nine mostly stiff crystals without moments, the gap's dE/d ln V was on average 1.0 eV from the measured one and its dE/dP 7 meV per GPa, though a soft crystal's error per GPa can be many times that."}, "notes": ["The slopes leave out spin–orbit coupling, which can change them."], "caution": "The crystal's structure or ground state is in some doubt; see the notes after the results.", "structure": {"cell": {"a": 8.801, "b": 8.81, "c": 7.432, "beta": 125.24}, "sites": [["Cd", "4a", 0, 0.1485, 0], ["Sn", "4a", 0.0355, 0.3877, 0.5012], ["Sb", "4a", 0.1457, 0.121, 0.7504], ["P", "4a", 0.1446, 0.3806, 0.251]], "relaxed_in": "r²SCAN+rVV10", "starting_structure": "a calculated one from the Open Quantum Materials Database"}, "values": {"gap_slope_with_pressure_meV_per_GPa": 87.5, "gap_slope_with_log_volume_eV": -4.78, "least_direct_gap_slope_with_log_volume_eV": -4.78, "hydrostatic_bulk_modulus_GPa": 54.7}, "ground_state": {"method": "r²SCAN+rVV10", "program": "dft", "energy_above_hull_meV_per_atom": 20, "band_gap_eV": 0.3, "band_gap_with_spin_orbit_eV": 0.23, "magnetic_order": "none"}, "notes_on_the_results": {"notes": ["With 1% less and more volume (steps of 0.01 in ln V), and the shape and atoms relaxed, the pressure changes by +0.56 and −0.53 GPa, which is a bulk modulus of 54.7 GPa. Each 1% of volume changes a by 0.33%, b by 0.33% and c by 0.34%, and the angles too.", "The r²SCAN+rVV10 gap changes by +48 meV when squeezed and by −47 meV when stretched, so dE/d ln V is −4.78 eV and dE/dP is 87.5 meV per GPa.", "The gap stays direct, so the least direct gap has nearly the same slope.", "The remaining notes are on the crystal's structure and ground state.", "In r²SCAN+rVV10, a gap as narrow as this crystal's is often half the real one, or less."]}, "run_times": {"this_property": ["r²SCAN+rVV10 relaxation in a fixed cell, 9 runs (8 atoms, 180 k-points): from 11 s (1 step) to 29 s (5 steps) on 16 vCPUs (AMD EPYC), summing to 2.6 min.", "r²SCAN+rVV10 single point with band energies, 3 runs (8 atoms, 100 k-points): from 12 s (bands at 146 k-points) to 15 s (bands at 177 k-points) on 16 vCPUs (AMD EPYC), summing to 42 s.", "Together these used 53 vCPU-minutes."]}}